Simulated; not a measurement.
{"fragment": "Mo(N(CH3)2)3", "formula": "MoC6H18N3", "covered_by": "Si*, 24 in the cell, or 14.5 a nm²", "face": "tetragonal MoSi₂(112)", "about": "Part of a network of reactions for the thermal atomic layer deposition of MoSi2 on itself. The slab was cut from the crystal at rev-vdW-DF2's lattice (a = 3.215, c = 7.867 Å), and is 8.3 Å thick, with its lowest 57% of atoms held and Si outermost. In rev-vdW-DF2 it had the lowest surface energy of 19 endings of 9 low-index faces that aren't polar, each in its smallest cell, at chemical potentials midway between those of the film's equilibria with its two neighbouring solids. In rev-vdW-DF2's tests of this slab with Cl, CO and an adatom, a finer k-mesh than the energies' moved an energy of adsorption by up to 0.02 eV (1.8%), a wider cell (where the site was the same) by 0.03 eV (2.3%), and more held layers by 0.09 eV (7.4%), where the percentages are of those energies' mean size. Its outer atoms shift off their symmetric places, in patterns that lie within 0.02 eV a cell of one another. The film is taken to be this form of the crystal, though it may grow in another, or be amorphous.", "method": "Plane-wave PAW DFT in our DFT code. rev-vdW-DF2 made the structures and vibrations, from starts that learned potentials proposed, and r²SCAN+rVV10, optB88-vdW and RPBE are single points on those structures. optB88-vdW is close kin to rev-vdW-DF2, so their agreement shows little. RPBE has no dispersion, so it binds large fragments too weakly, to the slab and to each other. A star marks what is adsorbed. Energies are electronic, with no zero-point energy unless they say so. PET-MAD ran with D3 dispersion. The slab is Mo32Si80, with its lowest 64 atoms held, in a cell of 1.65 nm² by 27.5 Å, with a dipole correction. Its k-mesh is 2×2 shifted for structures and 2×2 shifted for energies, which are extrapolated from a Gaussian smearing of 0.2 eV. Each energy had a search for lower electronic states. rev-vdW-DF2's also tested for a magnet, and the other methods have spin only where it found one. In a bond or a structure the slab's atoms are marked (s) and the layer's (l), and z is from the slab's highest atom under the layer alone. Atoms count as bonded within 1.22 times the sum of their covalent radii plus 0.1 Å, and hollows of different stacking aren't told apart. Wavenumbers are with the slab held still, so by the reduced mass the stretch of a bond to one of its atoms is too low, by up to about half where that atom is much the lighter. The layer is held still too, so the stretch of a heavy atom's bond to one of its light atoms can be several times too low. The layer serves as the surface. Its atoms stay near their places in the lowest arrangement found in which all touch the slab, and none of the slab's moves by over about 1.8 Å. Each energy is taken against that layer alone. Whatever the equation names is added to the whole layer. Whether such a layer would form, or last at a process's temperature, isn't tested here.", "the_layer_alone_in_rev-vdW-DF2": {"copies_by_their_bonds": {"Si to 1 Si": 8, "Si to 1 Mo and 2 Si": 6, "Si to 3 Si": 3, "Si to 1 Mo and 4 Si": 2, "Si to 1 Mo and 1 Si": 1, "Si to 2 Mo and 4 Si": 1, "Si to 4 Si": 1, "Si to 1 Mo and 3 Si": 1, "no bond to the slab": 1}, "contacts_of_bonding_length_between_copies": {"Si–Si": 31}, "it_rebuilds_the_face": "It moves atoms of the slab by up to about 1.4 Å."}, "known_errors": ["Against 9 binding energies of H, O and small molecules on Ru, Rh and Ir, derived from measurements, the mean absolute error was 0.33 eV (29% of the mean size) in rev-vdW-DF2, 0.49 (43%) in r²SCAN+rVV10, 0.33 (29%) in optB88-vdW and 0.29 (25%) in RPBE. In rev-vdW-DF2, all of them were too strong. RPBE's error is mostly that of NH₃ and two alkanes, which it binds too weakly or not at all. In rev-vdW-DF2, 7 differences between them of over 0.2 eV (0.61 on average) were 25% off, and 100% had the right sign. So rev-vdW-DF2 missed our pass mark (0.2 eV and 25%, with differences under 50% off and 85% right in sign). Trends between faces are barely tested. No measured case had a halogen, a precursor or a large ligand, or was on Mo or a compound.", "In all 26 whole reactions that were checked against tabulated enthalpies (of metal halides, carbonyls and RuO₄), all four methods put the way from the gaseous precursor to the film too far uphill, by a mean 1.6 to 1.9 eV a molecule (47% to 57% of the mean size). Their spread doesn't show this error, and how it's shared among the steps is unknown.", "That check is of clean faces. Among spectators only two values were checked, water's binding among O on Ru and CO's barrier to burning among O on Rh (with 0.44 of a layer, against the measured 0.5), and the mean absolute error was 0.18 eV (20% of the mean size) in rev-vdW-DF2, 0.33 (37%) in r²SCAN+rVV10, 0.18 (21%) in optB88-vdW and 0.27 (30%) in RPBE. These are too few for a pass.", "A lower arrangement may exist. A fragment that is no step's reactant has seldom had such a start.", "Of 161 random states and tops on covered faces, a search twice as long from another seed found one lower by over 0.1 eV for 29 (18%), by 1.12 eV at most, and only a higher one for 25. It found one for 1 of the 2 that had none.", "In 14 random cases with no spin in the narrower cells, VASP's r²SCAN+rVV10 gave the saddles' heights over their two ends within 0.008 eV of this program's on average (1.0% of their mean size), and 0.04 eV at worst."], "search": "The learned potential PET-MAD relaxed 112 starts, and then 96 changes to the lowest. Another learned potential relaxed the lowest again, with more starts. DFT relaxed 4 of the proposed structures.", "reaction": "Mo(solid) + 6 CH4(g) + 3 NH3(g) → Mo(N(CH3)2)3* + 7.5 H2(g)", "its_energy_eV": {"covered": {"rev-vdW-DF2": 4.98, "r²SCAN+rVV10": 5.44, "optB88-vdW": 4.63, "RPBE": 8.2, "range": "3.57 eV, 61% of their mean size (0.81 eV without RPBE)", "signs": "agree"}, "clean": {"rev-vdW-DF2": 3.01, "r²SCAN+rVV10": 3.41, "optB88-vdW": 2.77, "RPBE": 6.34}}, "rise_from_the_clean_face_eV": {"rev-vdW-DF2": 1.97, "r²SCAN+rVV10": 2.04, "optB88-vdW": 1.86, "RPBE": 1.86, "range": "0.18 eV, 9% of their mean size (0.18 eV without RPBE)", "signs": "agree"}, "in_rev-vdW-DF2": {"bonded": "Mo to 6 Si; N to 1 Si (×2)", "bonded_on_the_clean_face": "Mo to 2 Mo and 5 Si; N to 1 Si (×3)", "bonds_to_the_slab_Å": {"Mo1–Si(l)": [2.38, 2.61, 2.7, 2.83, 2.93, 3.11], "N6–Si(l)": [1.84], "N15–Si(l)": [1.86]}, "own_bonds_Å": {"Mo1–N6": 2.48, "C2–N6": 1.47, "N6–C7": 1.48, "Mo1–N15": 2.39, "C11–N15": 1.48, "N15–C16": 1.49, "Mo1–N24": 1.98, "C20–N24": 1.45, "N24–C25": 1.45}, "bader_charge_e": -0.76, "bader_charges_e": {"Mo1": 0.96, "C2": 0.32, "N6": -1.34, "C7": 0.3, "C11": 0.29, "N15": -1.34, "C16": 0.29, "C20": 0.33, "N24": -1.01, "C25": 0.34}, "work_function_eV": {"the_layer_alone": 4.71, "with_it": 3.53}, "structure_Å": "Mo1 0.00 0.00 3.06; C2 -0.54 3.05 4.91; H3 -1.39 3.28 4.26; H4 -0.89 2.61 5.85; H5 -0.04 4.01 5.14; N6 0.41 2.14 4.24; C7 1.63 2.10 5.09; H8 2.10 3.10 5.15; H9 2.36 1.38 4.69; H10 1.36 1.79 6.11; C11 -2.80 0.84 4.73; H12 -2.64 1.88 4.42; H13 -2.29 0.66 5.69; H14 -3.88 0.70 4.88; N15 -2.30 -0.10 3.70; C16 -2.83 -1.43 4.08; H17 -2.56 -2.19 3.35; H18 -2.41 -1.72 5.06; H19 -3.94 -1.40 4.17; C20 1.94 -1.85 4.54; H21 1.62 -2.86 4.85; H22 2.75 -1.53 5.23; H23 2.36 -1.89 3.53; N24 0.84 -0.90 4.60; C25 0.35 -0.76 5.96; H26 1.17 -0.55 6.66; H27 -0.14 -1.70 6.30; H28 -0.39 0.05 6.02; Si(l) 0.74 2.53 2.47; Si(l) 0.62 -0.41 0.80; Si(l) -1.09 1.59 0.98; Si(l) -0.31 -2.40 2.09; Si(l) -2.89 0.55 2.06; Si(l) 2.56 1.04 2.08"}, "doubts": ["Some of these results are doubtful; see the notes after them."], "notes_on_the_results": {"doubts": ["Mo(N(CH3)2)3* moves an atom of the slab or the layer by 0.96 Å, so it doesn't simply lie on the face as that was cut.", "In rev-vdW-DF2 1 of 4 starts of Mo(N(CH3)2)3* didn't stay as they were. The lowest of those became Mo(N(CH3)2)2* + N(CH3)2*, 0.24 eV above the given state, which may be short-lived."]}, "run_times": ["a search for a fragment's layers with the learned potential PET-MAD (151 atoms): 5,990 s on 16 vCPUs (AMD EPYC).", "anneals by molecular dynamics, and relaxations with a learned potential, and not DFT (136 atoms): 129 s on one shared H100.", "relaxations with a learned potential, and not DFT, 2 runs (136 to 164 atoms): 2 to 39 s each on one shared H100.", "rev-vdW-DF2 relaxation of a slab in our DFT code, 9 runs (136 to 164 atoms): 107 to 2,585 s each on 16 vCPUs (AMD EPYC, Intel Xeon).", "rev-vdW-DF2 single point on a slab in our DFT code, with a search for lower electronic states, 5 runs (136 to 164 atoms): 79 to 325 s each on 16 vCPUs (AMD EPYC, Intel Xeon).", "a search for a fragment's poses with the learned potential PET-MAD (164 atoms): 1,759 s on 16 vCPUs (AMD EPYC).", "r²SCAN+rVV10 single point on a slab in our DFT code, with a search for lower electronic states, 2 runs (136 to 164 atoms): 125 to 154 s each on 16 vCPUs (AMD EPYC, Intel Xeon).", "optB88-vdW single point on a slab in our DFT code, with a search for lower electronic states, 2 runs (136 to 164 atoms): 52 to 79 s each on 16 vCPUs (AMD EPYC, Intel Xeon).", "RPBE single point on a slab in our DFT code, with a search for lower electronic states, 2 runs (136 to 164 atoms): 26 to 70 s each on 16 vCPUs (AMD EPYC, Intel Xeon).", "rev-vdW-DF2 force constants of an adsorbate by finite differences in our DFT code, 5 runs (164 atoms): 848 to 1,503 s each on 16 vCPUs (AMD EPYC, Intel Xeon)."]}